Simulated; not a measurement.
{"formula": "GaSb", "space_group": "F-43m", "property": "the optical frequencies, with the atoms that move in each", "method": {"name": "lattice dynamics at Γ, starting from the crystal as relaxed in BLYP", "program": "our DFT code", "run_in": "BLYP", "as_run": ["Our DFT code calculated the vibrations at Γ by perturbation theory in BLYP, for the relaxed crystal."], "in_general": "The harmonic frequencies at the zone centre of the primitive cell are calculated in the ground state's own method and magnetic order, for a metal or an insulator. They leave out the longitudinal shift, anharmonicity and the rest of the zone, so they can't show that a crystal is stable. Against 15 or more crystals' measurements, r²SCAN's and HSE06's highest frequency was typically 2 or 3% off, more if soft. Our DFT code gives the force constants, or VASP the forces on displaced atoms, from which our own scripts take them. The scripts impose the crystal's symmetry and the acoustic sum rule, and find the modes."}, "notes": ["Our DFT code calculated the vibrations at Γ by perturbation theory in BLYP, for the relaxed crystal."], "structure": {"cell": {"a": 6.353}, "sites": [["Ga", "4a", 0, 0, 0], ["Sb", "4c", 0.25, 0.25, 0.25]], "relaxed_in": "BLYP", "starting_structure": "a calculated one from the Materials Project"}, "values": {"lowest_optical_vibration_at_Γ_in_cm⁻¹": 193, "highest_vibration_at_Γ_without_the_longitudinal_shift_in_cm⁻¹": 193}, "notes_on_the_results": {"notes": ["Optical vibrations at Γ in cm⁻¹: 193 (×3). Its kinetic energy is 64% Ga and 36% Sb.", "Each element's frequency in cm⁻¹, if one of its atoms moved in every primitive cell, all in step, with the other atoms held, as a root mean square over sites and directions: Ga 154 and Sb 116. The root mean square of all the frequencies at Γ, with the three acoustic ones as zero, is 136 cm⁻¹."]}, "run_times": {"this_calculation": ["Our DFT code, BLYP DFPT Γ-point phonons with their ground state (2 atoms, 15×15×15 k-mesh): 71 s on 4 vCPUs (Intel Xeon)."]}}